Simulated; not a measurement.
{"formula": "Cs3Ag2CuF9", "space_group": "P-3m1", "property": "band gap", "method": {"name": "HSE06, without phonons or spin–orbit coupling", "program": "dft", "known_error": "In our tests HSE06 and r²SCAN disagreed on which magnets are half-metals, as on Co₂MnSi and Co₂FeSi, and we have no test of one spin's gap against measurement."}, "notes": ["HSE06 exaggerates a metal's splitting of the spins, and can make a half-metal of one that really has no such gap, or no moments.", "The calculation keeps the crystal's symmetry, so it could miss a gap that needs orbitals or charges to order, or atoms to pair.", "The remaining notes are on the crystal's structure and ground state.", "Without a U, r²SCAN can turn an insulating oxide or halide with moments into a metal.", "r²SCAN can give a metal moments that are too large, or that the real one lacks, and can choose the wrong order."], "caution": "The crystal's structure or ground state is in some doubt; see the notes after the results.", "structure": {"cell": {"a": 6.156, "c": 7.556}, "sites": [["Cs", "1a", 0, 0, 0], ["Cs", "2d", "1/3", "2/3", 0.3279], ["Ag", "2d", "1/3", "2/3", 0.8209], ["Cu", "1b", 0, 0, 0.5], ["F", "3e", 0.5, 0, 0], ["F", "6i", 0.15, 0.85, 0.6473]], "relaxed_in": "r²SCAN", "starting_structure": "a calculated one from the Alexandria database"}, "values": {"band_gap_eV": 0.0}, "ground_state": {"method": "r²SCAN", "program": "dft", "energy_above_hull_meV_per_atom": 18, "band_gap_eV": 0.0, "magnetic_order": "ferromagnetic"}, "notes_on_the_results": {"notes": ["The valence and conduction bands overlap, by at least 0.29 eV.", "It is a half-metal in HSE06: the minority spin has a gap of 1.20 eV, with the Fermi level about 0.9 eV above the gap's lower edge.", "In r²SCAN it isn't a half-metal.", "The remaining notes are on the crystal's structure and ground state.", "The Cu ions lie on a symmetry axis and, by a rough count from the net moment, may have their d level partly filled. Uniform strains that split it led to no clearly lower state, but no run started from a Jahn–Teller distortion that alternates from ion to ion. So r²SCAN could have missed a gap that needs such a distortion, or an order of the orbitals or charges."]}, "run_times": {"this_property": ["HSE06 single point with band energies, 2 runs (15 atoms, 72 k-points, bands at 4 k-points, spin-polarised): 2.1 to 2.2 min each on 16 vCPUs (Intel Xeon).", "PBEsol+U single point, 6 runs (15 atoms, 18 k-points, spin-polarised): 7 to 14 s each on 4 vCPUs (Intel Xeon), summing to 66 s.", "PBEsol+U search for the lowest filling of the orbitals (15 atoms, 18 k-points, spin-polarised, light settings): 10 s on 4 vCPUs (Intel Xeon).", "Together these used 74 vCPU-minutes."]}}